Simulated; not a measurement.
{"formula": "Ag2CuTaS4", "space_group": "Pmn2_1", "property": "Bader charges", "method": {"name": "r²SCAN, with Bader's analysis of the density", "program": "our DFT code", "known_error": "In our tests on over 100 crystals, our DFT code's and VASP's mean charges of an element differed by 0.01 e in the median, and by about 0.3 e at most, in perchlorates, where our DFT code's match a calculation with all the electrons."}, "notes": ["A Bader charge is not an oxidation state: in a salt it's usually smaller, and in an alloy it also counts how the atoms share the space.", "Our own script averages the atoms' charges, and gives any maximum of the density on a bond between two like atoms of a non-metal or metalloid to those atoms.", "The values leave out spin–orbit coupling.", "The remaining notes are on the crystal's structure and ground state.", "r²SCAN puts Cu's and Ag's filled d levels too high, so such a compound's gap is typically 0.6 to 1.1 eV too narrow, and can close."], "structure": {"cell": {"a": 7.599, "b": 6.883, "c": 6.627}, "sites": [["Ag", "4b", 0.2477, 0.183, 0], ["Cu", "2a", 0, 0.6635, 0.0159], ["Ta", "2a", 0, 0.333, 0.5264], ["S", "2a", 0, 0.3676, 0.1848], ["S", "2a", 0, 0.6333, 0.6731], ["S", "4b", 0.2473, 0.8293, 0.1214]], "relaxed_in": "r²SCAN", "starting_structure": "a calculated one from the Alexandria database"}, "values": {"mean_charges_e": {"Ag": 0.47, "Cu": 0.59, "Ta": 2.04, "S": -0.89}, "mean_basin_volumes_Å3": {"Ag": 21.4, "Cu": 13.8, "Ta": 14.9, "S": 25.5}}, "ground_state": {"method": "r²SCAN", "program": "our DFT code", "energy_above_hull_meV_per_atom": 30, "magnetic_order": "none"}, "run_times": {"this_property": ["Our DFT code, r²SCAN single point with Bader charges (16 atoms, 120 k-points): 52 s on 4 vCPUs (AMD EPYC)."]}}